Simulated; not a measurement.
{"formula": "K3Ir(CN)6", "space_group": "Pbcn", "property": "orbital make-up of the electronic states", "method": {"name": "r²SCAN, with Löwdin's projections of the states", "program": "our DFT code", "known_error": "In our tests on 61 crystals, our DFT code and VASP agreed within 0.05 eV on a centre and 1 point on a share nine times in ten, but another choice of orbitals often changes a share by 10 to 60% of itself, and typically moves a centre by 0.1 eV, or by 0.3 for an early metal's d and 0.7 for a metal's p."}, "notes": ["Our DFT code projects the states on free atoms' orbitals, made orthogonal by Löwdin's method, and our own script averages over energy, so counts and shares are approximate.", "A shell's centre is the mean energy of the middle 80% of its filled states, over all its element's atoms, and its marks are the means around their 10% and 90% points. Its count includes its share of the bonds, so a formally empty shell has one too.", "What a shell has below the lowest energy that is counted, as in the 2s bands of N, O and F, is left out, so its count can be short.", "Energies are from the valence-band top, and states are counted down to −12 eV, or −17 for K 3p. A shell may have gaps between its marks, so its centre is a mean and needn't be a level. Weight in a distant band can pull a mark far out, and the centre too.", "The shares of the highest filled and the lowest empty state are means over any states that are degenerate with them. Those within 0.3 eV can differ, since a flatter band nearby can outweigh that state.", "The rest of the states lies in shells that aren't named, such as most elements' outer s, or in no orbital, as between the atoms. Most metals' empty p shells aren't projected on, so their neighbours' counts and shares take in part of that weight.", "These states are calculated without spin–orbit coupling, which would split Ir 5d.", "The remaining notes are on the crystal's structure and ground state.", "The gap in r²SCAN is typically 20 to 30% too narrow, by our tests.", "With spin–orbit coupling a gap in r²SCAN is usually too narrow, so it needn't be nearer the real one than the gap without."], "caution": "The crystal's structure or ground state is in some doubt; see the notes after the results.", "structure": {"cell": {"a": 10.546, "b": 8.427, "c": 13.593}, "sites": [["K", "4c", 0, 0.1281, 0.25], ["K", "8d", 0.2343, 0.1239, 0.5007], ["Ir", "4c", 0, 0.6241, 0.25], ["C", "8d", 0.0562, 0.2062, 0.8449], ["C", "8d", 0.0569, 0.4569, 0.3464], ["C", "8d", 0.172, 0.3757, 0.6867], ["N", "8d", 0.0883, 0.1055, 0.8978], ["N", "8d", 0.0901, 0.3601, 0.4017], ["N", "8d", 0.2297, 0.1252, 0.1477]], "relaxed_in": "r²SCAN", "starting_structure": "a measured one from the Crystallography Open Database"}, "values": {"filled_shells": {"K 3p": {"electrons_per_atom": 6.0, "centre_eV": -11.12, "lower_mark_eV": -11.2, "upper_mark_eV": -11.1}, "Ir 5d": {"electrons_per_atom": 7.5, "centre_eV": -2.7, "lower_mark_eV": -6.7, "upper_mark_eV": -0.1}, "C 2p": {"electrons_per_atom": 2.5, "centre_eV": -2.84, "lower_mark_eV": -6.3, "upper_mark_eV": -1.4}, "N 2p": {"electrons_per_atom": 3.7, "centre_eV": -2.02, "lower_mark_eV": -3.7, "upper_mark_eV": -0.6}}, "shares_within_0.3_eV_of_the_valence_band_top_percent": {"Ir 5d": 53, "N 2p": 42, "C 2p": 4, "the rest": 1}, "shares_within_0.3_eV_of_the_conduction_band_bottom_percent": {"C 2p": 47, "N 2p": 36, "Ir 5d": 1, "the rest": 16}, "shares_of_the_highest_filled_state_percent": {"Ir 5d": 50, "N 2p": 44, "C 2p": 5, "the rest": 1}, "shares_of_the_lowest_empty_state_percent": {"C 2p": 47, "N 2p": 35, "the rest": 17}}, "ground_state": {"method": "r²SCAN", "program": "our DFT code", "energy_above_hull_meV_per_atom": 0, "magnetic_order": "none"}, "notes_on_the_results": {"notes": ["The highest energy at which K 3p holds most of the states is −11.02 eV, and the next band begins 2.95 eV above that.", "The remaining notes are on the crystal's structure and ground state.", "The ground state's band edges weren't searched for again with spin–orbit coupling, so its gap with that may be too wide."]}, "run_times": {"this_property": ["Our DFT code, r²SCAN single point with density of states (64 atoms, 3×3×3 k-mesh, 168-point k-mesh for the density of states): 3.5 min on 16 vCPUs (AMD EPYC)."]}}